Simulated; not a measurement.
{"series": "Loss of NMe3 from MMe3(NMe3) as a neutral molecule, in the gas", "what_changes": "the central atom, M", "about": "These values are gathered from the members' own records, and the series may have further members that aren't given here. A pair of members is compared in the methods that have both. The methods disagree on it if two put it in opposite orders, each by more than any stated margin, and it's otherwise too close to tell if one is within that margin. Signs are counted likewise. A percentage is null where the mean size is within the margin. Agreement between methods doesn't show that they're right.", "quantities": [{"quantity": "the reaction's enthalpy at 298 K, in kJ/mol", "methods_and_checks": ["Single points, in Gaussian bases, on PBE0-D3(BJ) structures, with shared vibrational and spin–orbit terms. CCSD(T) is in a triple-zeta basis, with MP2's correction to quadruple zeta. A member may never have been made. The check that follows covers only the members that are marked as within it. On 25 measured binding enthalpies of neutral ligands (mostly CO on transition metals, and amines and ethers on group 13), ωB97M-V is off by a mean of 13 kJ/mol (12%), and misses the marks that were set beforehand."], "members": [{"member": "AuMe3(NMe3)", "note": "It's within the check.", "ωB97M-V": 119.5, "PBE0-D3(BJ)": 111.9, "r²SCAN-D4": 114.9, "ωB97M(2)": 129.1, "CCSD(T)": 124.3}, {"member": "BMe3(NMe3)", "note": "It's within the check.", "ωB97M-V": 70.2, "PBE0-D3(BJ)": 66.4, "r²SCAN-D4": 63.8, "ωB97M(2)": 75.8, "CCSD(T)": 80.1}, {"member": "AlMe3(NMe3)", "note": "It's within the check.", "ωB97M-V": 116.6, "PBE0-D3(BJ)": 112.6, "r²SCAN-D4": 115.1, "ωB97M(2)": 116.8, "CCSD(T)": 120.6}, {"member": "GaMe3(NMe3)", "note": "It's within the check.", "ωB97M-V": 86.7, "PBE0-D3(BJ)": 81.0, "r²SCAN-D4": 85.5, "ωB97M(2)": 89.9, "CCSD(T)": 93.6}, {"member": "InMe3(NMe3)", "note": "It's within the check.", "ωB97M-V": 81.9, "PBE0-D3(BJ)": 75.2, "r²SCAN-D4": 79.2, "ωB97M(2)": 83.9, "CCSD(T)": 86.3}], "agreement": {"margin": 4.0, "all methods": {"on_each_member's_sign": {"agree": 5, "disagree": 0}, "on_each_pair's_order": {"agree": 9, "disagree": 0, "too_close_to_tell": 1}}, "PBE0-D3(BJ) against ωB97M-V": {"on_each_member's_sign": {"agree": 5, "disagree": 0}, "on_each_pair's_order": {"agree": 9, "disagree": 0, "too_close_to_tell": 1}, "mean_difference": -5.56, "mean_absolute_difference_as_percent_of_the_mean_size": 5.9, "mean_absolute_difference_in_changes_between_members_as_percent_of_their_mean_size": 7.7}, "r²SCAN-D4 against ωB97M-V": {"on_each_member's_sign": {"agree": 5, "disagree": 0}, "on_each_pair's_order": {"agree": 9, "disagree": 0, "too_close_to_tell": 1}, "mean_difference": -3.28, "mean_absolute_difference_as_percent_of_the_mean_size": 3.5, "mean_absolute_difference_in_changes_between_members_as_percent_of_their_mean_size": 10.1}, "ωB97M(2) against ωB97M-V": {"on_each_member's_sign": {"agree": 5, "disagree": 0}, "on_each_pair's_order": {"agree": 9, "disagree": 0, "too_close_to_tell": 1}, "mean_difference": 4.12, "mean_absolute_difference_as_percent_of_the_mean_size": 4.3, "mean_absolute_difference_in_changes_between_members_as_percent_of_their_mean_size": 16.8}, "CCSD(T) against ωB97M-V": {"on_each_member's_sign": {"agree": 5, "disagree": 0}, "on_each_pair's_order": {"agree": 9, "disagree": 0, "too_close_to_tell": 1}, "mean_difference": 6.0, "mean_absolute_difference_as_percent_of_the_mean_size": 6.3, "mean_absolute_difference_in_changes_between_members_as_percent_of_their_mean_size": 10.7}}}, {"quantity": "the length of the bond that breaks, in Å", "methods_and_checks": ["Relaxed in PBE0-D3(BJ), in the DFT code. On 33 measured gas-phase bond lengths, PBE0-D3(BJ) is off by a mean of 0.009 Å (0.5%), and passes the marks that were set beforehand."], "members": [{"member": "AuMe3(NMe3)", "PBE0-D3(BJ)": 2.253}, {"member": "BMe3(NMe3)", "PBE0-D3(BJ)": 1.724}, {"member": "AlMe3(NMe3)", "PBE0-D3(BJ)": 2.093}, {"member": "GaMe3(NMe3)", "PBE0-D3(BJ)": 2.201}, {"member": "InMe3(NMe3)", "PBE0-D3(BJ)": 2.434}]}]}